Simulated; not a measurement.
{"formula": "GdMoO5", "space_group": "P2_1/c", "property": "magnetic ordering temperature, exchange couplings and magnons", "method": {"name": "r²SCAN fit to collinear orders' energies, with a classical Monte Carlo", "program": "The DFT code and UppASD 6.0.2", "known_error": "Our tests had too few crystals with such spins to give its error."}, "notes": ["These values belong to the calculated collinear order, which may well not be the real one, and another order would have others.", "The couplings are from the energies of collinear orders, with the relaxed crystal held. 14 runs were made, in cells of up to 56 atoms. The k-meshes have 12 to 24 points.", "The Curie–Weiss temperature is much rougher than an ordering temperature, and can have the wrong sign where couplings compete.", "A coupling's neighbours are the number of such pairs that an atom of its first site has, on average.", "With the same couplings, quantum spins S would have mean-field and Curie–Weiss temperatures (S + 1)/S times as large as these classical ones.", "The model leaves out the spins' dipolar energy, which matters where they order at a few kelvin.", "The remaining notes are on the crystal's structure and ground state.", "The gap in r²SCAN is typically 20 to 30% too narrow, by our tests.", "r²SCAN can choose the wrong magnetic order, or give one to a crystal that really has none."], "caution": "Some of these results are doubtful; see the notes after them.", "values": {"neel_temperature_K": 1.0, "mean_field_temperature_K": 3.6, "curie_weiss_temperature_K": -3.6, "model_keeps_the_order": true, "magnon_bandwidth_meV": 0.26, "fastest_magnon_speed_km_per_s": 0.11, "mean_spins_with_what_they_induce_μB": {"Gd": 7.0}, "chief_couplings": [{"pair": "Gd–Gd", "distance_Å": 3.85, "neighbours": 1, "spins": "opposed", "J_meV": -0.18}, {"pair": "Gd–Gd", "distance_Å": 3.86, "neighbours": 1, "spins": "opposed", "J_meV": -0.21}, {"pair": "Gd–Gd", "distance_Å": 4.32, "neighbours": 1, "spins": "opposed", "J_meV": -0.55}]}, "structure": {"cell": {"a": 5.324, "b": 12.596, "c": 6.927, "beta": 116.42}, "sites": [["Gd", "4e", 0.1575, 0.0612, 0.2839], ["Mo", "4e", 0.4176, 0.1361, 0.8554], ["O", "4e", 0.0455, 0.5549, 0.9884], ["O", "4e", 0.2101, 0.0578, 0.9551], ["O", "4e", 0.2693, 0.6596, 0.419], ["O", "4e", 0.2722, 0.2389, 0.2659], ["O", "4e", 0.4845, 0.5771, 0.8392]], "relaxed_in": "r²SCAN", "starting_structure": "a calculated one from the Alexandria database"}, "ground_state": {"method": "r²SCAN", "program": "dft", "energy_above_hull_meV_per_atom": 53, "magnetic_order": "antiferromagnetic", "kind_of_order_is_decided_in_this_method": false}, "notes_on_the_results": {"notes": ["They are fitted to E = −Σ J e·e over pairs of unit vectors, so a positive J favours parallel spins. There are 7 couplings, out to 6.5 Å, which take in those of longer bonds. Of the couplings, 4 are too small to tell from none, and taken as none. The fit misses the energies by 0.01 meV per spin, where those energies span 0.94 meV per spin.", "All of one atom's couplings add up to: Gd +0.93 meV. In such a sum each counts as positive where it favours this order. In the model, parallel spins lie 0.93 meV per spin above this order, with the structure held.", "In the model this order is stable against every small turn, so no spiral, canting or other order lies lower.", "In one direction its order has next to no stiffness, since its layers or chains are hardly coupled or since couplings cancel, and a lone layer or chain of such spins never quite orders. So the Monte Carlo's figure is only an estimate: the temperature at which the order spreads across the finite sample that was simulated, or across one of its layers. Whether and where the real crystal orders would depend on its anisotropy and on quantum fluctuations, which are left out.", "The magnons are from linear spin-wave theory without anisotropy. The long waves' speed in the slowest direction couldn't be settled.", "The remaining notes are on the crystal's structure and ground state.", "The magnetic order is undecided, since the lowest states are too close to rank with confidence."]}, "run_times": {"this_property": ["r²SCAN single point, 14 runs (spin-polarised): from 12 s (28 atoms, 24 k-points) to 29 s (56 atoms, 12 k-points) on 16 vCPUs (AMD EPYC), summing to 5.0 min.", "UppASD, classical Heisenberg Monte Carlo temperature scan with the model's ground state and spin waves (4 spins and 6 couplings per cell, supercells of some thousands of spins): 44 s on 16 vCPUs (Intel Xeon).", "Together these used 91 vCPU-minutes."]}}